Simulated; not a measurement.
{"series": "Ions by the loss of Me from GaMe₃₋ₙFₙ, in the gas", "what_changes": "the number of Me ligands that F replaces, n", "about": "These values are gathered from the members' own records, and the series may have further members that aren't given here. A pair of members is compared in the methods that have both. The methods disagree on it if two put it in opposite orders, each by more than any stated margin, and it's otherwise too close to tell if one is within that margin. Signs are counted likewise. A percentage is null where the mean size is within the margin. Agreement between methods doesn't show that they're right.", "quantities": [{"quantity": "the threshold at 0 K of dissociative attachment, with the electron on what is lost, in eV", "methods_and_checks": ["A threshold is the least energy that an electron has to bring for the parts at rest, with no barrier or resonance calculated, and a negative one means that the step gives out energy. Single points in PySCF, in a triple-zeta basis with diffuse functions (quadruple zeta for CCSD(T)), on ωB97X-D3(BJ) structures, with a shared spin–orbit shift and, unless the value is vertical, zero-point energy. A member may never have been made. Each ion has the lowest form that any start reached. Other isomers weren't searched for, and may lie lower. Thresholds of attachment aren't checked against measurements."], "members": [{"member": "e⁻ + GaMe3 → GaMe2 + CH3⁻", "ωB97M-V": 3.18, "PBE0-D3(BJ)": 3.2, "r²SCAN-D4": 3.11, "B2GP-PLYP-D3(BJ)": 3.22, "CCSD(T)": 3.21}, {"member": "e⁻ + GaMe2F → GaMeF + CH3⁻", "ωB97M-V": 3.15, "PBE0-D3(BJ)": 3.18, "r²SCAN-D4": 3.08, "B2GP-PLYP-D3(BJ)": 3.21, "CCSD(T)": 3.19}, {"member": "e⁻ + GaMeF2 → GaF2 + CH3⁻", "ωB97M-V": 3.26, "PBE0-D3(BJ)": 3.3, "r²SCAN-D4": 3.2, "B2GP-PLYP-D3(BJ)": 3.33, "CCSD(T)": 3.32}], "agreement": {"margin": 0.05, "all methods": {"on_each_member's_sign": {"agree": 3, "disagree": 0}, "on_each_pair's_order": {"agree": 2, "disagree": 0, "too_close_to_tell": 1}}, "PBE0-D3(BJ) against ωB97M-V": {"on_each_member's_sign": {"agree": 3, "disagree": 0}, "on_each_pair's_order": {"agree": 2, "disagree": 0, "too_close_to_tell": 1}, "mean_difference": 0.03, "mean_absolute_difference_as_percent_of_the_mean_size": 0.9, "mean_absolute_difference_in_changes_between_members_as_percent_of_their_mean_size": 18.2}, "r²SCAN-D4 against ωB97M-V": {"on_each_member's_sign": {"agree": 3, "disagree": 0}, "on_each_pair's_order": {"agree": 2, "disagree": 0, "too_close_to_tell": 1}, "mean_difference": -0.0667, "mean_absolute_difference_as_percent_of_the_mean_size": 2.1, "mean_absolute_difference_in_changes_between_members_as_percent_of_their_mean_size": 9.1}, "B2GP-PLYP-D3(BJ) against ωB97M-V": {"on_each_member's_sign": {"agree": 3, "disagree": 0}, "on_each_pair's_order": {"agree": 2, "disagree": 0, "too_close_to_tell": 1}, "mean_difference": 0.0567, "mean_absolute_difference_as_percent_of_the_mean_size": 1.8, "mean_absolute_difference_in_changes_between_members_as_percent_of_their_mean_size": 27.3}, "CCSD(T) against ωB97M-V": {"on_each_member's_sign": {"agree": 3, "disagree": 0}, "on_each_pair's_order": {"agree": 2, "disagree": 0, "too_close_to_tell": 1}, "mean_difference": 0.0433, "mean_absolute_difference_as_percent_of_the_mean_size": 1.4, "mean_absolute_difference_in_changes_between_members_as_percent_of_their_mean_size": 27.3}}}, {"quantity": "the threshold at 0 K of dissociative ionisation, in eV", "methods_and_checks": ["A threshold is the least energy that an electron has to bring for the parts at rest, with no barrier or resonance calculated, and a negative one means that the step gives out energy. Single points in PySCF, in a triple-zeta basis with diffuse functions (quadruple zeta for CCSD(T)), on ωB97X-D3(BJ) structures, with a shared spin–orbit shift and, unless the value is vertical, zero-point energy. A member may never have been made. Each ion has the lowest form that any start reached. Other isomers weren't searched for, and may lie lower. The check that follows covers only the members that are marked as within it. On 16 measured thresholds of dissociative ionisation (of halomethanes, three hydrides and three carbonyls), ωB97M-V is off by a mean of 0.25 eV (2.1%), which passes the limit of 3% that was set beforehand, as do its trends."], "members": [{"member": "e⁻ + GaMe3 → GaMe2⁺ + CH3 + 2 e⁻", "ωB97M-V": 9.12, "PBE0-D3(BJ)": 9.04, "r²SCAN-D4": 8.98, "B2GP-PLYP-D3(BJ)": 9.05, "CCSD(T)": 9.22}, {"member": "e⁻ + GaMe2F → GaMeF⁺ + CH3 + 2 e⁻", "ωB97M-V": 10.47, "PBE0-D3(BJ)": 10.41, "r²SCAN-D4": 10.34, "B2GP-PLYP-D3(BJ)": 10.42, "CCSD(T)": 10.55}, {"member": "e⁻ + GaMeF2 → GaF2⁺ + CH3 + 2 e⁻", "ωB97M-V": 12.58, "PBE0-D3(BJ)": 12.53, "r²SCAN-D4": 12.45, "B2GP-PLYP-D3(BJ)": 12.51, "CCSD(T)": 12.6}], "agreement": {"margin": 0.05, "all methods": {"on_each_member's_sign": {"agree": 3, "disagree": 0}, "on_each_pair's_order": {"agree": 3, "disagree": 0}}, "PBE0-D3(BJ) against ωB97M-V": {"on_each_member's_sign": {"agree": 3, "disagree": 0}, "on_each_pair's_order": {"agree": 3, "disagree": 0}, "mean_difference": -0.0633, "mean_absolute_difference_as_percent_of_the_mean_size": 0.6, "mean_absolute_difference_in_changes_between_members_as_percent_of_their_mean_size": 0.9}, "r²SCAN-D4 against ωB97M-V": {"on_each_member's_sign": {"agree": 3, "disagree": 0}, "on_each_pair's_order": {"agree": 3, "disagree": 0}, "mean_difference": -0.133, "mean_absolute_difference_as_percent_of_the_mean_size": 1.2, "mean_absolute_difference_in_changes_between_members_as_percent_of_their_mean_size": 0.3}, "B2GP-PLYP-D3(BJ) against ωB97M-V": {"on_each_member's_sign": {"agree": 3, "disagree": 0}, "on_each_pair's_order": {"agree": 3, "disagree": 0}, "mean_difference": -0.0633, "mean_absolute_difference_as_percent_of_the_mean_size": 0.6, "mean_absolute_difference_in_changes_between_members_as_percent_of_their_mean_size": 0.6}, "CCSD(T) against ωB97M-V": {"on_each_member's_sign": {"agree": 3, "disagree": 0}, "on_each_pair's_order": {"agree": 3, "disagree": 0}, "mean_difference": 0.0667, "mean_absolute_difference_as_percent_of_the_mean_size": 0.6, "mean_absolute_difference_in_changes_between_members_as_percent_of_their_mean_size": 2.3}}}, {"quantity": "the threshold at 0 K of dissociative attachment, with the electron on what remains, in eV", "methods_and_checks": ["A threshold is the least energy that an electron has to bring for the parts at rest, with no barrier or resonance calculated, and a negative one means that the step gives out energy. Single points in PySCF, in a triple-zeta basis with diffuse functions (quadruple zeta for CCSD(T)), on ωB97X-D3(BJ) structures, with a shared spin–orbit shift and, unless the value is vertical, zero-point energy. A member may never have been made. Each ion has the lowest form that any start reached. Other isomers weren't searched for, and may lie lower. Thresholds of attachment aren't checked against measurements."], "members": [{"member": "e⁻ + GaMe3 → GaMe2⁻ + CH3", "ωB97M-V": 2.25, "PBE0-D3(BJ)": 2.24, "r²SCAN-D4": 2.09, "B2GP-PLYP-D3(BJ)": 2.24, "CCSD(T)": 2.22}, {"member": "e⁻ + GaMe2F → GaMeF⁻ + CH3", "ωB97M-V": 1.55, "PBE0-D3(BJ)": 1.57, "r²SCAN-D4": 1.43, "B2GP-PLYP-D3(BJ)": 1.58, "CCSD(T)": 1.57}, {"member": "e⁻ + GaMeF2 → GaF2⁻ + CH3", "ωB97M-V": 0.39, "PBE0-D3(BJ)": 0.44, "r²SCAN-D4": 0.3, "B2GP-PLYP-D3(BJ)": 0.44, "CCSD(T)": 0.47}], "agreement": {"margin": 0.05, "all methods": {"on_each_member's_sign": {"agree": 3, "disagree": 0}, "on_each_pair's_order": {"agree": 3, "disagree": 0}}, "PBE0-D3(BJ) against ωB97M-V": {"on_each_member's_sign": {"agree": 3, "disagree": 0}, "on_each_pair's_order": {"agree": 3, "disagree": 0}, "mean_difference": 0.02, "mean_absolute_difference_as_percent_of_the_mean_size": 1.9, "mean_absolute_difference_in_changes_between_members_as_percent_of_their_mean_size": 3.2}, "r²SCAN-D4 against ωB97M-V": {"on_each_member's_sign": {"agree": 3, "disagree": 0}, "on_each_pair's_order": {"agree": 3, "disagree": 0}, "mean_difference": -0.123, "mean_absolute_difference_as_percent_of_the_mean_size": 8.8, "mean_absolute_difference_in_changes_between_members_as_percent_of_their_mean_size": 3.8}, "B2GP-PLYP-D3(BJ) against ωB97M-V": {"on_each_member's_sign": {"agree": 3, "disagree": 0}, "on_each_pair's_order": {"agree": 3, "disagree": 0}, "mean_difference": 0.0233, "mean_absolute_difference_as_percent_of_the_mean_size": 2.1, "mean_absolute_difference_in_changes_between_members_as_percent_of_their_mean_size": 3.2}, "CCSD(T) against ωB97M-V": {"on_each_member's_sign": {"agree": 3, "disagree": 0}, "on_each_pair's_order": {"agree": 3, "disagree": 0}, "mean_difference": 0.0233, "mean_absolute_difference_as_percent_of_the_mean_size": 3.1, "mean_absolute_difference_in_changes_between_members_as_percent_of_their_mean_size": 5.9}}}]}